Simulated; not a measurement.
{"formula": "K2AgYBr6", "space_group": "P2_1/c", "property": "refractive index and optical absorption", "method": {"name": "r²SCAN+rVV10 by independent particles, moved to HSE06's gap, without excitons, local fields, phonons or spin–orbit coupling", "program": "dft", "known_error": "In our tests on 54 crystals with direct gaps over 1.2 eV, it missed the refractive index measured below the gap by 3% on average, while Abbe numbers were about a quarter too high, and absorption near the edge was often only half the measured."}, "notes": ["The onsets rest on HSE06's gap, which is too narrow in such halides, and leave out excitons, which lower a real edge and so take back part of that error. In our tests on five, that gap lay from 1.5 eV under the measured edge of absorption to 0.3 above it.", "The remaining notes are on the crystal's structure and ground state.", "r²SCAN+rVV10 puts Cu's and Ag's filled d levels too high, so such a compound's gap is typically 1 to 2 eV too narrow, and can close."], "caution": "Some of these results are doubtful; see the notes after them.", "values": {"refractive_index_at_long_wavelengths": 1.83, "electronic_permittivity": 3.37, "refractive_index_at_589_nm": 1.88, "refractive_index_at_589_nm_by_polarisation": {"at 20° from a": 1.87, "along b": 1.88, "at 53° from c": 1.88}, "birefringence_at_long_wavelengths": 0.012, "birefringence_at_589_nm": 0.014, "abbe_number": 28, "onset_of_direct_absorption_at_1_per_μm_eV": 4.82, "onset_above_band_gap_eV": 0.27, "onset_of_direct_absorption_at_10_per_μm_eV": 4.99, "direct_absorption_at_589_nm_per_μm": 0, "efficiency_of_an_ideal_solar_cell_0.5_μm_thick_by_direct_absorption_percent": 0.0}, "structure": {"cell": {"a": 7.346, "b": 7.932, "c": 12.826, "beta": 123.54}, "sites": [["K", "4e", 0.2121, 0.09, 0.7477], ["Ag", "2a", 0, 0, 0], ["Y", "2d", 0.5, 0, 0.5], ["Br", "4e", 0.1358, 0.1861, 0.4481], ["Br", "4e", 0.2701, 0.6975, 0.4488], ["Br", "4e", 0.3602, 0.0232, 0.2498]], "relaxed_in": "r²SCAN+rVV10", "starting_structure": "a calculated one from the Alexandria database"}, "ground_state": {"method": "r²SCAN+rVV10", "program": "dft", "energy_above_hull_meV_per_atom": 17, "magnetic_order": "none"}, "notes_on_the_results": {"notes": ["Every transition is moved up by 0.90 eV, which makes the least direct gap 4.75 eV, as in HSE06. The band gap in HSE06 is 4.55 eV, and without phonons nothing is absorbed between the two.", "The transition across r²SCAN+rVV10's least direct gap, at Γ, is forbidden or nearly so: its Kane energy 2|p|²/m is under 0.01 eV. The first transition at that point whose mean Kane energy is 1 eV or more lies 0.95 eV higher.", "The polarisations' onsets lie close together: their spread, from where one reaches 1 per μm to where all do, is 0.02 eV.", "Up to 12 eV, the mean ε₂, smoothed by 0.1 eV, has 5 peaks, of which the lowest in energy and the most prominent are 1.7 at 5.3 eV, 4.2 at 6.2 eV, 3.6 at 8.2 eV and 4.3 at 9.7 eV.", "Spin–orbit coupling, which is left out, narrows the band gap by 0.06 eV, and may move the onsets by as much."]}, "run_times": {"this_property": ["HSE06 single point with band energies (20 atoms, 12 k-points, bands at 7 k-points): 40 s on 16 vCPUs (Intel Xeon).", "r²SCAN+rVV10 single point with independent-particle optics (20 atoms, 36 k-points, 208 bands, k·p interpolation between the k-points): 85 s on 16 vCPUs (Intel Xeon).", "r²SCAN+rVV10 single point with independent-particle optics (20 atoms, 36 k-points, 1 k-point for the optics, 62 empty bands): 21 s on 16 vCPUs (Intel Xeon).", "Together these used 39 vCPU-minutes."]}}